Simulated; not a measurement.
{"material": "amorphous Al₂Ca₂O₅ on Si", "family": "amorphous insulators on silicon, germanium and other cubic channels", "design": {"channel": "Si", "host": "Al", "guest": "Ca", "share": 0.5, "nitrogen": 0}, "what": "one periodic stack of amorphous Al₂Ca₂O₅ and Si(001), with two interfaces", "formula": "Al28Ca28O86Si88", "method": "A stack is periodic, with two abrupt interfaces on Si(001), and has no native oxide, interlayer, hydrogen or fixed charge. The insulator has just enough extra anions to take the electrons of the faces' cut bonds. The insulator was melted and quenched between the faces by the learned potential PET-MAD, with every mass set to 25 u, under restraints that keep the channel whole, its back bonds free of anions, the anions apart and the film unpolarised. Then r²SCAN relaxed it for up to about eight steps at one k-point, with the channel's inner planes held, and lined up the two sides by the potentials at their atoms. The insulator's edges are medians over 6 cells of the glass alone, which PET-MAD quenched and r²SCAN relaxed. They are from PBE0 with 1/ε∞ of exact exchange, in one snapshot of PET-MAD's zero-point and 300 K vibrations. The channel's edges are HSE06's at r²SCAN's lattice, with the valence edge raised as spin–orbit coupling raises r²SCAN's. The code is our DFT code, but for the channel's lattice and spin–orbit shift and the glass's ε∞, which are VASP's.", "check_against_measurements": {"summary": "This method failed its check, against internal photoemission from one group on 12 channels and photoemission from seven groups on silicon. Between channels, a change in the insulator's conduction edge over the channel's valence edge was 0.68 eV off (root mean square), where 0.5 was allowed and predicting no change gives 0.70. A change of insulator was 0.69 eV off for electrons, against 0.64, and 0.87 for holes, against 0.92. Without silica, both were about twice as far off as predicting no change. Against internal photoemission, the conduction edges of insulators other than silica lay 0.5 eV too low on silicon, on average, and 0.5 eV too high on germanium. Barriers for holes were 0.7 eV too high on average, and Al₂O₃'s and HfO₂'s on silicon 0.9 to 2.3 eV too high. Nine of the alloy channels weren't compared, SiGe among them. The channel's gap, which the barrier for electrons subtracts, is unchecked, as are the density, the permittivity and the bonds.", "properties": {}}, "caveats": ["The potential feels no long-range field, and it sets where the ions near the interface end up, and so the interface's dipole. Melting eight pairs again in r²SCAN moved their mean barriers by up to 0.7 eV, and the standard errors leave that out.", "A stack has a gap if r²SCAN gives it over 0.3 eV at its one k-point. The others are averaged in, and the mean is unsound if they are the majority.", "By our own rule, a cell is partly crystallised if its cations' strongest Bragg peak is over half a perfect crystal's. Glassy ones have 0.15 to 0.4 of it, and some lie between.", "The hybrid's gaps of these glasses can miss those of real films by about 2 eV either way. Silica's is 9.9 eV against a measured 8.9 (Afanas'ev and Stesmans, 2000)."], "against_photoemission": "This very pair wasn't compared. In the check's Al₂O₃ on Si, the insulator's conduction edge over the channel's valence edge is 1.37 eV below the median of 4 series of measurements (whose values span 0.6 eV), and the barrier for holes is 1.87 eV above the median of 6 series of measurements (whose values span 1.0 eV). In the check's Al₂Hf₂O₇ on Si, the insulator's conduction edge over the channel's valence edge is 0.76 eV below one group's measured value, and the barrier for holes is 1.77 eV above one group's measured value. In the check's AlLaO₃ on Si, the insulator's conduction edge over the channel's valence edge is within 0.1 eV of one group's measured value, and the barrier for holes is 0.36 eV above what follows from that group's gap of the insulator. This design may miss by another amount.", "this_stack": {"electron_barrier_ev": 1.604, "hole_barrier_ev": 3.628, "r2scan_gap_at_one_k_point_ev": 1.293}, "mean_of_all_stacks": {"electron_barrier_ev": 1.663, "hole_barrier_ev": 3.57, "percent_with_a_gap": 100.0}, "partly_crystallised": false, "strongest_bragg_peak_of_the_cations": 0.17, "mean_atom_of_the_channel_faces": {"bonds_to_insulator_anions": 2.0, "bonds_to_insulator_cations": 0.0, "bonds_along_the_face": 0.0, "share_with_under_four_bonds": 0.0}, "largest_force_left_ev_angstrom": 0.057, "quench_ps": 14.1, "structure_from_learned_potential": {"lattice_angstrom": [[10.88, 0.0, 0.0], [0.0, 10.88, 0.0], [0.0, 0.0, 32.711]], "sites_fractional": [["Si", 0.0275, 0.0313, 0.4136], ["Si", 0.2522, 0.2211, 0.4129], ["Si", 0.0226, 0.5084, 0.4125], ["Si", 0.2312, 0.73, 0.4136], ["Si", 0.5244, 0.0152, 0.4183], ["Si", 0.7394, 0.2251, 0.4138], ["Si", 0.5117, 0.5265, 0.4145], ["Si", 0.7346, 0.7189, 0.4251], ["Si", 0.1381, 0.3694, 0.3736], ["Si", 0.385, 0.1117, 0.3722], ["Si", 0.1274, 0.8792, 0.3746], ["Si", 0.3775, 0.6319, 0.3718], ["Si", 0.6232, 0.374, 0.3771], ["Si", 0.8804, 0.1256, 0.3713], ["Si", 0.6358, 0.8694, 0.38], ["Si", 0.8718, 0.6204, 0.3771], ["Si", 0.0036, 0.2541, 0.3317], ["Si", 0.2516, 0.9965, 0.3315], ["Si", 0.9962, 0.7511, 0.3345], ["Si", 0.2542, 0.501, 0.3318], ["Si", 0.5005, 0.2518, 0.3331], ["Si", 0.7515, 0.9955, 0.3337], ["Si", 0.5066, 0.7572, 0.3335], ["Si", 0.7483, 0.4979, 0.334], ["Si", 0.125, 0.125, 0.291], ["Si", 0.375, 0.375, 0.291], ["Si", 0.125, 0.625, 0.291], ["Si", 0.375, 0.875, 0.291], ["Si", 0.625, 0.125, 0.291], ["Si", 0.875, 0.375, 0.291], ["Si", 0.625, 0.625, 0.291], ["Si", 0.875, 0.875, 0.291], ["Si", 0.0, 0.0, 0.2494], ["Si", 0.25, 0.25, 0.2494], ["Si", 0.0, 0.5, 0.2494], ["Si", 0.25, 0.75, 0.2494], ["Si", 0.5, 0.0, 0.2494], ["Si", 0.75, 0.25, 0.2494], ["Si", 0.5, 0.5, 0.2494], ["Si", 0.75, 0.75, 0.2494], ["Si", 0.125, 0.375, 0.2079], ["Si", 0.375, 0.125, 0.2079], ["Si", 0.125, 0.875, 0.2079], ["Si", 0.375, 0.625, 0.2079], ["Si", 0.625, 0.375, 0.2079], ["Si", 0.875, 0.125, 0.2079], ["Si", 0.625, 0.875, 0.2079], ["Si", 0.875, 0.625, 0.2079], ["Si", 0.0, 0.25, 0.1663], ["Si", 0.25, 0.0, 0.1663], ["Si", 0.0, 0.75, 0.1663], ["Si", 0.25, 0.5, 0.1663], ["Si", 0.5, 0.25, 0.1663], ["Si", 0.75, 0.0, 0.1663], ["Si", 0.5, 0.75, 0.1663], ["Si", 0.75, 0.5, 0.1663], ["Si", 0.125, 0.125, 0.1247], ["Si", 0.375, 0.375, 0.1247], ["Si", 0.125, 0.625, 0.1247], ["Si", 0.375, 0.875, 0.1247], ["Si", 0.625, 0.125, 0.1247], ["Si", 0.875, 0.375, 0.1247], ["Si", 0.625, 0.625, 0.1247], ["Si", 0.875, 0.875, 0.1247], ["Si", 0.9922, 0.004, 0.0816], ["Si", 0.2513, 0.2514, 0.0823], ["Si", 0.9976, 0.4987, 0.083], ["Si", 0.2511, 0.753, 0.0838], ["Si", 0.4941, 0.0039, 0.0832], ["Si", 0.7496, 0.2533, 0.0793], ["Si", 0.502, 0.4962, 0.0816], ["Si", 0.7509, 0.7529, 0.083], ["Si", 0.1239, 0.3753, 0.0414], ["Si", 0.3745, 0.1283, 0.0385], ["Si", 0.1224, 0.877, 0.043], ["Si", 0.3785, 0.6294, 0.0429], ["Si", 0.6241, 0.3772, 0.0343], ["Si", 0.8709, 0.1267, 0.035], ["Si", 0.6211, 0.8803, 0.0436], ["Si", 0.8741, 0.6249, 0.0412], ["Si", 0.0236, 0.2368, 0.9957], ["Si", 0.2213, 0.0209, 0.0012], ["Si", 0.0284, 0.7247, 0.0028], ["Si", 0.2388, 0.5194, 0.0036], ["Si", 0.5149, 0.2276, 0.992], ["Si", 0.7194, 0.0104, 0.9967], ["Si", 0.5176, 0.7399, 0.0011], ["Si", 0.73, 0.5351, 0.995], ["Al", 0.1481, 0.4523, 0.7698], ["O", 0.4277, 0.4123, 0.533], ["O", 0.5617, 0.6791, 0.8509], ["O", 0.4621, 0.7975, 0.9599], ["O", 0.2677, 0.756, 0.4604], ["Ca", 0.802, 0.7475, 0.9258], ["O", 0.6949, 0.6908, 0.5537], ["O", 0.1299, 0.1399, 0.4297], ["O", 0.5348, 0.9516, 0.8235], ["O", 0.5069, 0.1694, 0.5636], ["Ca", 0.7015, 0.0204, 0.7741], ["Al", 0.4697, 0.4204, 0.666], ["Al", 0.2686, 0.2261, 0.6401], ["O", 0.0359, 0.8391, 0.6904], ["O", 0.0205, 0.8605, 0.7747], ["O", 0.4383, 0.4907, 0.4566], ["O", 0.7547, 0.4761, 0.757], ["O", 0.7533, 0.1499, 0.8876], ["Al", 0.5377, 0.5138, 0.8491], ["O", 0.6347, 0.1211, 0.4302], ["Ca", 0.1835, 0.072, 0.9011], ["O", 0.0095, 0.4548, 0.7404], ["O", 0.9796, 0.6774, 0.8818], ["O", 0.963, 0.3783, 0.8717], ["O", 0.8528, 0.0962, 0.8101], ["O", 0.7858, 0.7515, 0.4714], ["O", 0.4644, 0.9111, 0.5668], ["Al", 0.848, 0.0458, 0.8623], ["O", 0.965, 0.9815, 0.4537], ["O", 0.9944, 0.4636, 0.4583], ["Al", 0.1248, 0.0797, 0.5808], ["Ca", 0.3299, 0.8798, 0.5094], ["O", 0.8837, 0.2839, 0.5325], ["Ca", 0.9447, 0.3643, 0.5998], ["Ca", 0.606, 0.0224, 0.9084], ["O", 0.9904, 0.761, 0.9563], ["Ca", 0.7638, 0.3112, 0.8095], ["O", 0.4634, 0.2693, 0.9474], ["O", 0.3581, 0.0917, 0.6294], ["Ca", 0.917, 0.9101, 0.5102], ["O", 0.1204, 0.5191, 0.9065], ["Al", 0.8964, 0.5473, 0.7638], ["O", 0.0037, 0.0061, 0.8698], ["O", 0.3075, 0.4586, 0.966], ["O", 0.4123, 0.457, 0.882], ["Ca", 0.2506, 0.4166, 0.5729], ["Al", 0.0711, 0.6627, 0.5709], ["Ca", 0.2997, 0.3174, 0.8347], ["Al", 0.5481, 0.3221, 0.5522], ["O", 0.6364, 0.7688, 0.682], ["O", 0.1527, 0.4908, 0.8232], ["O", 0.8173, 0.9394, 0.7155], ["Al", 0.0165, 0.5286, 0.8551], ["O", 0.5095, 0.5696, 0.652], ["Al", 0.6294, 0.8215, 0.8352], ["O", 0.1363, 0.6233, 0.9868], ["O", 0.4209, 0.1572, 0.7261], ["Al", 0.8668, 0.1382, 0.5584], ["O", 0.8853, 0.676, 0.7301], ["O", 0.1249, 0.6213, 0.4202], ["Ca", 0.5691, 0.5632, 0.5092], ["O", 0.6647, 0.2272, 0.7522], ["Al", 0.395, 0.5365, 0.7537], ["O", 0.7687, 0.5103, 0.5029], ["Ca", 0.9128, 0.7885, 0.8289], ["Ca", 0.6971, 0.5665, 0.6182], ["O", 0.3328, 0.2569, 0.453], ["Al", 0.3562, 0.3743, 0.9245], ["Ca", 0.2688, 0.8292, 0.6084], ["O", 0.2586, 0.9594, 0.9582], ["O", 0.8627, 0.4786, 0.6513], ["O", 0.6161, 0.6232, 0.4348], ["O", 0.8531, 0.1801, 0.6094], ["Al", 0.7334, 0.8951, 0.6715], ["O", 0.1931, 0.038, 0.7427], ["Ca", 0.3019, 0.646, 0.8504], ["Al", 0.9941, 0.8498, 0.638], ["O", 0.8354, 0.8518, 0.6312], ["O", 0.223, 0.2889, 0.9037], ["O", 0.6164, 0.1168, 0.9798], ["Ca", 0.1341, 0.6002, 0.4917], ["Ca", 0.0137, 0.5892, 0.6806], ["O", 0.8177, 0.2757, 0.4525], ["Al", 0.2616, 0.1842, 0.7352], ["O", 0.9919, 0.2996, 0.9518], ["O", 0.7605, 0.026, 0.5405], ["Ca", 0.6663, 0.884, 0.5837], ["O", 0.1242, 0.1272, 0.9842], ["Al", 0.3506, 0.3836, 0.485], ["O", 0.2183, 0.3032, 0.7691], ["Al", 0.4025, 0.0559, 0.5789], ["Ca", 0.0678, 0.0514, 0.6898], ["Ca", 0.4506, 0.996, 0.6809], ["O", 0.6289, 0.3002, 0.5064], ["O", 0.7873, 0.5133, 0.9507], ["O", 0.0704, 0.5049, 0.5734], ["O", 0.4658, 0.667, 0.733], ["Ca", 0.0459, 0.2762, 0.485], ["O", 0.2583, 0.0291, 0.5552], ["Ca", 0.0821, 0.0433, 0.8054], ["Al", 0.8115, 0.657, 0.5172], ["O", 0.066, 0.7176, 0.6207], ["Al", 0.0776, 0.3654, 0.911], ["O", 0.3559, 0.3601, 0.6338], ["O", 0.6305, 0.6485, 0.9863], ["O", 0.7465, 0.9303, 0.9567], ["O", 0.4383, 0.5008, 0.804], ["Al", 0.9299, 0.8311, 0.7324], ["O", 0.2041, 0.4083, 0.5033], ["O", 0.3972, 0.944, 0.892], ["O", 0.2103, 0.7215, 0.55], ["O", 0.4423, 0.4118, 0.7212], ["O", 0.7497, 0.8899, 0.8691], ["O", 0.0092, 0.073, 0.5441], ["Al", 0.5333, 0.2712, 0.7264], ["O", 0.5936, 0.3126, 0.6758], ["O", 0.2783, 0.093, 0.8364], ["O", 0.0901, 0.9738, 0.6215], ["Ca", 0.6024, 0.0936, 0.5023], ["O", 0.2948, 0.8316, 0.8155], ["O", 0.237, 0.5712, 0.7472], ["O", 0.6627, 0.418, 0.8545], ["Al", 0.3402, 0.8474, 0.9301], ["Al", 0.7788, 0.3526, 0.4984], ["O", 0.7245, 0.8096, 0.7917], ["O", 0.1935, 0.2143, 0.6862], ["O", 0.6364, 0.3904, 0.5891], ["Al", 0.3746, 0.9571, 0.8378], ["Ca", 0.6684, 0.6691, 0.7484], ["O", 0.2347, 0.7432, 0.9103], ["Ca", 0.654, 0.1948, 0.6231], ["O", 0.6335, 0.002, 0.6485], ["O", 0.3733, 0.8095, 0.6662], ["Al", 0.4858, 0.7049, 0.6813], ["Ca", 0.7874, 0.3615, 0.7043], ["O", 0.9595, 0.7059, 0.5324], ["O", 0.9229, 0.5801, 0.8135], ["Ca", 0.7812, 0.3479, 0.9077], ["Al", 0.0929, 0.6736, 0.9219], ["O", 0.1556, 0.2315, 0.5997], ["Ca", 0.2226, 0.8113, 0.7537], ["O", 0.4725, 0.9756, 0.4628]]}, "structure_after_r2scan": {"lattice_angstrom": [[10.88, 0.0, 0.0], [0.0, 10.88, 0.0], [0.0, 0.0, 32.711]], "sites_fractional": [["Si", 0.0223, 0.0274, 0.4135], ["Si", 0.2446, 0.2194, 0.4135], ["Si", 0.0201, 0.5093, 0.4127], ["Si", 0.2299, 0.7293, 0.414], ["Si", 0.5218, 0.0137, 0.4186], ["Si", 0.7368, 0.2234, 0.4143], ["Si", 0.5091, 0.5232, 0.4147], ["Si", 0.7315, 0.7148, 0.4253], ["Si", 0.135, 0.3692, 0.374], ["Si", 0.3819, 0.1127, 0.3733], ["Si", 0.1265, 0.8782, 0.3748], ["Si", 0.3761, 0.6305, 0.3723], ["Si", 0.6218, 0.3726, 0.3775], ["Si", 0.8771, 0.1245, 0.3716], ["Si", 0.6338, 0.8676, 0.3807], ["Si", 0.8695, 0.6196, 0.3771], ["Si", 0.002, 0.2526, 0.3319], ["Si", 0.2509, 0.9962, 0.3317], ["Si", 0.9956, 0.7502, 0.3344], ["Si", 0.2526, 0.4998, 0.332], ["Si", 0.499, 0.2504, 0.3332], ["Si", 0.7494, 0.9941, 0.3336], ["Si", 0.5055, 0.7557, 0.3335], ["Si", 0.7468, 0.4968, 0.3338], ["Si", 0.125, 0.125, 0.291], ["Si", 0.375, 0.375, 0.291], ["Si", 0.125, 0.625, 0.291], ["Si", 0.375, 0.875, 0.291], ["Si", 0.625, 0.125, 0.291], ["Si", 0.875, 0.375, 0.291], ["Si", 0.625, 0.625, 0.291], ["Si", 0.875, 0.875, 0.291], ["Si", 0.0, 0.0, 0.2494], ["Si", 0.25, 0.25, 0.2494], ["Si", 0.0, 0.5, 0.2494], ["Si", 0.25, 0.75, 0.2494], ["Si", 0.5, 0.0, 0.2494], ["Si", 0.75, 0.25, 0.2494], ["Si", 0.5, 0.5, 0.2494], ["Si", 0.75, 0.75, 0.2494], ["Si", 0.125, 0.375, 0.2079], ["Si", 0.375, 0.125, 0.2079], ["Si", 0.125, 0.875, 0.2079], ["Si", 0.375, 0.625, 0.2079], ["Si", 0.625, 0.375, 0.2079], ["Si", 0.875, 0.125, 0.2079], ["Si", 0.625, 0.875, 0.2079], ["Si", 0.875, 0.625, 0.2079], ["Si", 0.0, 0.25, 0.1663], ["Si", 0.25, 0.0, 0.1663], ["Si", 0.0, 0.75, 0.1663], ["Si", 0.25, 0.5, 0.1663], ["Si", 0.5, 0.25, 0.1663], ["Si", 0.75, 0.0, 0.1663], ["Si", 0.5, 0.75, 0.1663], ["Si", 0.75, 0.5, 0.1663], ["Si", 0.125, 0.125, 0.1247], ["Si", 0.375, 0.375, 0.1247], ["Si", 0.125, 0.625, 0.1247], ["Si", 0.375, 0.875, 0.1247], ["Si", 0.625, 0.125, 0.1247], ["Si", 0.875, 0.375, 0.1247], ["Si", 0.625, 0.625, 0.1247], ["Si", 0.875, 0.875, 0.1247], ["Si", 0.9925, 0.0038, 0.0821], ["Si", 0.2509, 0.2513, 0.0828], ["Si", 0.9975, 0.4988, 0.0834], ["Si", 0.2513, 0.7527, 0.0842], ["Si", 0.4941, 0.004, 0.0837], ["Si", 0.7487, 0.2534, 0.0798], ["Si", 0.5015, 0.4968, 0.0819], ["Si", 0.7505, 0.7527, 0.0835], ["Si", 0.1234, 0.3752, 0.0421], ["Si", 0.3734, 0.1273, 0.0392], ["Si", 0.1224, 0.8763, 0.0437], ["Si", 0.3782, 0.6298, 0.0434], ["Si", 0.6229, 0.3773, 0.0348], ["Si", 0.8705, 0.1264, 0.036], ["Si", 0.6203, 0.8795, 0.0445], ["Si", 0.873, 0.6245, 0.0418], ["Si", 0.0231, 0.2357, 0.9976], ["Si", 0.2212, 0.0198, 0.0021], ["Si", 0.0278, 0.7244, 0.0041], ["Si", 0.2383, 0.519, 0.0048], ["Si", 0.5133, 0.2271, 0.9937], ["Si", 0.7188, 0.0106, 0.9985], ["Si", 0.5174, 0.7406, 0.002], ["Si", 0.7291, 0.5353, 0.9961], ["Al", 0.1436, 0.4521, 0.7714], ["O", 0.4209, 0.408, 0.5335], ["O", 0.5494, 0.6783, 0.8519], ["O", 0.4611, 0.7991, 0.9609], ["O", 0.2639, 0.7557, 0.4612], ["Ca", 0.8, 0.7491, 0.9281], ["O", 0.691, 0.6861, 0.5545], ["O", 0.1227, 0.1375, 0.4297], ["O", 0.5264, 0.95, 0.8221], ["O", 0.5008, 0.1637, 0.564], ["Ca", 0.6919, 0.0171, 0.7751], ["Al", 0.4634, 0.4174, 0.6669], ["Al", 0.2609, 0.224, 0.6411], ["O", 0.0287, 0.8395, 0.6923], ["O", 0.0113, 0.858, 0.7766], ["O", 0.4353, 0.4852, 0.4568], ["O", 0.7513, 0.4711, 0.7581], ["O", 0.745, 0.1498, 0.8883], ["Al", 0.5313, 0.5116, 0.8502], ["O", 0.6321, 0.1199, 0.4311], ["Ca", 0.1741, 0.0713, 0.9028], ["O", 0.0061, 0.4531, 0.7416], ["O", 0.9766, 0.6782, 0.8827], ["O", 0.9577, 0.3782, 0.8736], ["O", 0.8441, 0.0948, 0.8109], ["O", 0.7829, 0.7454, 0.4721], ["O", 0.4586, 0.9058, 0.5695], ["Al", 0.8391, 0.0452, 0.8631], ["O", 0.9619, 0.9765, 0.4541], ["O", 0.9892, 0.4668, 0.4586], ["Al", 0.1189, 0.0748, 0.5823], ["Ca", 0.3281, 0.8787, 0.5097], ["O", 0.881, 0.2775, 0.5336], ["Ca", 0.9383, 0.3573, 0.6012], ["Ca", 0.6018, 0.0209, 0.9116], ["O", 0.9892, 0.7613, 0.9574], ["Ca", 0.7554, 0.3065, 0.8111], ["O", 0.46, 0.2669, 0.9489], ["O", 0.3543, 0.092, 0.6308], ["Ca", 0.9112, 0.9044, 0.5101], ["O", 0.1145, 0.5189, 0.9085], ["Al", 0.8922, 0.5439, 0.7649], ["O", 0.9946, 0.0061, 0.8712], ["O", 0.3058, 0.4593, 0.9666], ["O", 0.408, 0.4523, 0.883], ["Ca", 0.2439, 0.415, 0.5736], ["Al", 0.0663, 0.6575, 0.5731], ["Ca", 0.2939, 0.3164, 0.8362], ["Al", 0.5401, 0.3172, 0.5528], ["O", 0.6313, 0.767, 0.6838], ["O", 0.1477, 0.4893, 0.825], ["O", 0.8101, 0.9386, 0.717], ["Al", 0.0115, 0.5283, 0.8565], ["O", 0.505, 0.5665, 0.6533], ["Al", 0.6191, 0.8201, 0.8361], ["O", 0.1351, 0.6229, 0.9883], ["O", 0.4117, 0.154, 0.7275], ["Al", 0.8614, 0.1315, 0.5595], ["O", 0.8791, 0.6732, 0.7314], ["O", 0.1223, 0.6218, 0.4208], ["Ca", 0.5659, 0.5566, 0.509], ["O", 0.6554, 0.2244, 0.7539], ["Al", 0.3905, 0.5341, 0.755], ["O", 0.7653, 0.5043, 0.5051], ["Ca", 0.9027, 0.7863, 0.8304], ["Ca", 0.6901, 0.5592, 0.6181], ["O", 0.3156, 0.2555, 0.4556], ["Al", 0.3522, 0.3713, 0.9259], ["Ca", 0.2645, 0.8261, 0.609], ["O", 0.2577, 0.96, 0.9586], ["O", 0.8532, 0.4706, 0.653], ["O", 0.6131, 0.6193, 0.4359], ["O", 0.8445, 0.175, 0.6103], ["Al", 0.7269, 0.8936, 0.6727], ["O", 0.1816, 0.0386, 0.7445], ["Ca", 0.2995, 0.6472, 0.8508], ["Al", 0.9892, 0.8497, 0.6396], ["O", 0.8303, 0.851, 0.6329], ["O", 0.2177, 0.288, 0.9053], ["O", 0.6151, 0.1164, 0.9818], ["Ca", 0.1277, 0.6057, 0.4918], ["Ca", 0.002, 0.5856, 0.6803], ["O", 0.8143, 0.2714, 0.4538], ["Al", 0.2527, 0.183, 0.7363], ["O", 0.9894, 0.2974, 0.9535], ["O", 0.7541, 0.0209, 0.5415], ["Ca", 0.6608, 0.8787, 0.5846], ["O", 0.1232, 0.1261, 0.9856], ["Al", 0.3417, 0.3847, 0.4857], ["O", 0.2134, 0.3029, 0.7705], ["Al", 0.3972, 0.0513, 0.5805], ["Ca", 0.0553, 0.0523, 0.6919], ["Ca", 0.4434, 0.993, 0.6824], ["O", 0.6249, 0.2966, 0.5078], ["O", 0.7856, 0.5135, 0.9515], ["O", 0.0645, 0.501, 0.5796], ["O", 0.4629, 0.6632, 0.7342], ["Ca", 0.0421, 0.2809, 0.4836], ["O", 0.2526, 0.0211, 0.5577], ["Ca", 0.0766, 0.0389, 0.8074], ["Al", 0.8076, 0.6517, 0.5181], ["O", 0.06, 0.7175, 0.6223], ["Al", 0.0727, 0.3653, 0.9127], ["O", 0.3462, 0.3597, 0.6356], ["O", 0.6302, 0.6492, 0.9872], ["O", 0.7448, 0.9311, 0.9581], ["O", 0.4332, 0.4967, 0.8051], ["Al", 0.9223, 0.8292, 0.7339], ["O", 0.1969, 0.4157, 0.5047], ["O", 0.3982, 0.9403, 0.8921], ["O", 0.2064, 0.7131, 0.552], ["O", 0.4355, 0.4095, 0.7222], ["O", 0.7398, 0.8894, 0.8702], ["O", 0.0021, 0.0623, 0.5466], ["Al", 0.5244, 0.2679, 0.7275], ["O", 0.5854, 0.3074, 0.6771], ["O", 0.2705, 0.0915, 0.8385], ["O", 0.0859, 0.9734, 0.6242], ["Ca", 0.5996, 0.0912, 0.5025], ["O", 0.2858, 0.8323, 0.8163], ["O", 0.2331, 0.5719, 0.7499], ["O", 0.658, 0.4182, 0.8558], ["Al", 0.3389, 0.8473, 0.9307], ["Al", 0.775, 0.347, 0.4998], ["O", 0.7168, 0.8058, 0.7931], ["O", 0.1845, 0.2118, 0.6872], ["O", 0.6254, 0.3843, 0.5907], ["Al", 0.3681, 0.9568, 0.8384], ["Ca", 0.664, 0.6651, 0.7494], ["O", 0.2324, 0.7433, 0.9112], ["Ca", 0.6453, 0.1904, 0.6237], ["O", 0.6258, 0.9991, 0.65], ["O", 0.3683, 0.8067, 0.6675], ["Al", 0.4812, 0.7022, 0.6824], ["Ca", 0.7802, 0.3538, 0.7057], ["O", 0.9556, 0.699, 0.534], ["O", 0.918, 0.5786, 0.8147], ["Ca", 0.775, 0.3474, 0.9091], ["Al", 0.0903, 0.674, 0.9228], ["O", 0.1497, 0.2275, 0.6003], ["Ca", 0.2117, 0.809, 0.7548], ["O", 0.4709, 0.9741, 0.4636]]}, "definitions": "The barrier for holes is the channel's valence edge less the insulator's, and that for electrons is the insulator's conduction edge less the channel's. By our own rule, the glass's valence edge passes over one filled level for every 20 anions, which in oxides usually puts it 0.2 to 0.7 eV under the highest, and with nitrogen can put it further. Its conduction edge passes over up to as many empty levels that are spread over fewer than ten atoms.", "run_times": ["r²SCAN and HSE06 on the channel's crystal in our DFT code (8 atoms): 26 s on 16 vCPUs (Intel Xeon).", "melt, quench and vibrations of the glass with PET-MAD, 6 runs (117 atoms): 2,950 to 3,845 s each on 4 vCPUs (AMD EPYC).", "r²SCAN relaxation of the glass in our DFT code, 6 runs (117 atoms): 93 to 807 s each on 16 vCPUs (AMD EPYC, Intel Xeon).", "levels of the glass in our DFT code, once with HSE06 and twice with dielectric-dependent PBE0, 6 runs (117 atoms): 237 to 385 s each on 16 vCPUs (AMD EPYC, Intel Xeon).", "melt and quench of the insulator on the channel with PET-MAD, 10 runs (230 atoms): 615 to 1,868 s each on 16 vCPUs (AMD EPYC, Intel Xeon).", "r²SCAN relaxation of the stack in our DFT code, 10 runs (230 atoms): 117 to 334 s each on 16 vCPUs (AMD EPYC, Intel Xeon)."]}